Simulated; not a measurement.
{"formula": "TiCrRhAl", "space_group": "F-43m", "property": "orbital make-up of the electronic states", "method": {"name": "r²SCAN, with Löwdin's projections of the states", "program": "our DFT code", "known_error": "In our tests on 61 crystals, our DFT code and VASP agreed within 0.05 eV on a centre and 1 point on a share nine times in ten, but another choice of orbitals often changes a share by 10 to 60% of itself, and typically moves a centre by 0.1 eV, or by 0.3 for an early metal's d and 0.7 for a metal's p."}, "notes": ["Our DFT code projects the states on free atoms' orbitals, made orthogonal by Löwdin's method, and our own script averages over energy, so counts and shares are approximate.", "A shell's centre is the mean energy of the middle 80% of its filled states, over all its element's atoms, and its marks are the means around their 10% and 90% points. Its count includes its share of the bonds, so a formally empty shell has one too.", "Energies are from the Fermi level, and states are counted down to −12 eV, or −17 for Ti 3d, Cr 3d and Al 3p. A shell may have gaps between its marks, so its centre is a mean and needn't be a level. Weight in a distant band can pull a mark far out, and the centre too.", "Densities of states are of both spins, and are converged to about 5%, except beside narrow peaks and in dips. Those at the Fermi level are averaged over about 0.1 eV, so beside a steep edge they take in its tail.", "The rest of the states lies in shells that aren't named, such as most elements' outer s, or in no orbital, as between the atoms. Most metals' empty p shells aren't projected on, so their neighbours' counts and shares take in part of that weight.", "The remaining notes are on the crystal's structure and ground state.", "r²SCAN puts the magnetic metals Cr, Fe and Co too low in energy beside many of their compounds, so one that has been made can seem unstable, most of all where that element is among its competing phases.", "r²SCAN can give a metal moments that are too large, or that the real one lacks, and can choose the wrong order."], "caution": "The crystal's structure or ground state is in some doubt; see the notes after the results.", "structure": {"cell": {"a": 6.079}, "sites": [["Ti", "4a", 0, 0, 0], ["Cr", "4c", 0.25, 0.25, 0.25], ["Rh", "4d", 0.75, 0.75, 0.75], ["Al", "4b", 0.5, 0.5, 0.5]], "relaxed_in": "r²SCAN", "starting_structure": "a calculated one from the Open Quantum Materials Database"}, "values": {"filled_shells": {"Ti 3d": {"electrons_per_atom": 2.8, "centre_eV": -2.47, "lower_mark_eV": -5.0, "upper_mark_eV": -0.6}, "Cr 3d": {"electrons_per_atom": 5.2, "centre_eV": -2.25, "lower_mark_eV": -4.4, "upper_mark_eV": -0.7}, "Rh 4d": {"electrons_per_atom": 8.3, "centre_eV": -3.71, "lower_mark_eV": -5.1, "upper_mark_eV": -2.2}, "Al 3p": {"electrons_per_atom": 2.5, "centre_eV": -3.53, "lower_mark_eV": -5.7, "upper_mark_eV": -1.3}}, "states_at_the_fermi_level_per_eV_per_atom": 0.79, "mean_states_per_eV_per_atom_in_ranges_from_the_fermi_level": {"−1.5 to 0 eV": 0.53, "−0.3 to 0 eV": 0.54, "0 to 0.3 eV": 0.7, "0 to 1.5 eV": 0.97}, "shares_at_the_fermi_level_percent": {"Cr 3d": 55, "Ti 3d": 26, "Rh 4d": 10, "Al 3p": 2, "the rest": 7}, "states_at_the_fermi_level_per_eV_per_atom_of_its_element": {"Ti 3d": 0.83, "Cr 3d": 1.73, "Rh 4d": 0.31, "Al 3p": 0.074}}, "ground_state": {"method": "r²SCAN", "program": "our DFT code", "energy_above_hull_meV_per_atom": 80, "magnetic_order": "ferromagnetic", "kind_of_order_is_decided_in_this_method": false}, "notes_on_the_results": {"notes": ["Within 1.5 eV of the Fermi level the density of states, per eV and atom and averaged over about 0.1 eV, is highest (1.38) at +0.65 eV. Within 1.5 eV of the Fermi level it is lowest (0.052) at −0.60 eV.", "The remaining notes are on the crystal's structure and ground state.", "The magnetic order is undecided, since the lowest states are too close to rank with confidence.", "A distortion to a lower symmetry shifts atoms by up to 0.06 Å, which is averaged out in the structure that is given."]}, "run_times": {"this_property": ["Our DFT code, r²SCAN single point with density of states (16 atoms, 10×10×10 k-mesh, 18×18×18 k-mesh for the density of states, spin-polarised): 6.4 min on 16 vCPUs (AMD EPYC)."]}}